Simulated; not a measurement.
{"formula": "Ba2FeTiO6", "space_group": "Fm-3m", "property": "Bader charges", "method": {"name": "r²SCAN+U (U = 2.5 eV on Fe and 1.4 eV on Ti), with Bader's analysis of the density", "program": "our DFT code", "known_error": "In our tests on over 100 crystals, our DFT code's and VASP's mean charges of an element differed by 0.01 e in the median, and by about 0.3 e at most, in perchlorates, where our DFT code's match a calculation with all the electrons."}, "notes": ["Sites are numbered by element in the order of the structure's list, and are given only where an element's atoms differ by 0.05 e or more.", "A range is over the atoms of one site, which the magnetic order or its distortion makes unlike.", "A Bader charge is not an oxidation state: in a salt it's usually smaller, and in an alloy it also counts how the atoms share the space.", "Our own script averages the atoms' charges, and gives any maximum of the density on a bond between two like atoms of a non-metal or metalloid to those atoms.", "The remaining notes are on the crystal's structure and ground state.", "In our tests on oxides, the gap in r²SCAN with a U missed measured ones by 0.5 eV on average, and was about as often too wide as too narrow.", "r²SCAN+U can choose the wrong magnetic order, or give one to a crystal that really has none."], "caution": "The crystal's structure or ground state is in some doubt; see the notes after the results.", "values": {"mean_charges_e": {"Ba": 1.58, "Fe": 1.95, "Ti": 2.32, "O": -1.24}, "charges_of_unlike_sites_e": {"O": {"from": -1.28, "to": -1.2}}, "mean_basin_volumes_Å3": {"Ba": 20.2, "Fe": 7.1, "Ti": 7.0, "O": 12.1}}, "structure": {"cell": {"a": 7.977}, "sites": [["Ba", "8c", 0.25, 0.25, 0.25], ["Fe", "4a", 0, 0, 0], ["Ti", "4b", 0.5, 0.5, 0.5], ["O", "24e", 0.249, 0, 0]], "relaxed_in": "r²SCAN+U (U = 2.5 eV on Fe and 1.4 eV on Ti)", "starting_structure": "a calculated one from the Alexandria database"}, "ground_state": {"method": "r²SCAN+U", "program": "our DFT code", "energy_above_hull_meV_per_atom": 53, "magnetic_order": "ferromagnetic", "kind_of_order_is_decided_in_this_method": false}, "notes_on_the_results": {"notes": ["The remaining notes are on the crystal's structure and ground state.", "The crystal lies 53 meV per atom above another structure of this formula, one from our own calculations in space group R3m.", "The magnetic order is undecided, since an order that lay near or below parallel spins in rougher runs has no final run on this structure.", "A distortion to a lower symmetry shifts atoms by up to 0.08 Å, which is averaged out in the structure that is given."]}, "run_times": {"this_property": ["Our DFT code, r²SCAN+U single point with Bader charges (20 atoms, 196 k-points, spin-polarised): 45 s on 16 vCPUs (Intel Xeon)."]}}